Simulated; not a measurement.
{"formula": "MgZnGeO4", "space_group": "P4_122", "property": "refractive index and optical absorption", "method": {"name": "r²SCAN by independent particles, moved to HSE06's gap, without excitons, local fields, phonons or spin–orbit coupling", "program": "dft", "known_error": "In our tests on 54 crystals with direct gaps over 1.2 eV, it missed the refractive index measured below the gap by 3% on average, while Abbe numbers were about a quarter too high, and absorption near the edge was often only half the measured."}, "notes": ["The remaining notes are on the crystal's structure and ground state.", "The gap in r²SCAN is typically 20 to 30% too narrow, by our tests."], "structure": {"cell": {"a": 5.895, "c": 8.255}, "sites": [["Mg", "4a", 0, 0.2494, 0], ["Zn", "4c", 0.249, 0.249, 0.375], ["Ge", "4b", 0.5, 0.246, 0], ["O", "8d", 0.0327, 0.2676, 0.7504], ["O", "8d", 0.2679, 0.4812, 0.9809]], "relaxed_in": "r²SCAN", "starting_structure": "a calculated one from the Open Quantum Materials Database"}, "values": {"refractive_index_at_long_wavelengths": 1.82, "electronic_permittivity": 3.3, "refractive_index_at_589_nm": 1.84, "birefringence_at_long_wavelengths": 0.003, "birefringence_at_589_nm": 0.003, "abbe_number": 48, "onset_of_direct_absorption_at_1_per_μm_eV": 4.84, "onset_above_band_gap_eV": 0.12, "onset_of_direct_absorption_at_10_per_μm_eV": 5.49, "direct_absorption_at_589_nm_per_μm": 0, "efficiency_of_an_ideal_solar_cell_0.5_μm_thick_by_direct_absorption_percent": 0.0}, "ground_state": {"method": "r²SCAN", "program": "dft", "energy_above_hull_meV_per_atom": 0, "magnetic_order": "none"}, "notes_on_the_results": {"notes": ["Every transition is moved up by 1.20 eV, which makes the least direct gap 4.83 eV, as in HSE06. The band gap in HSE06 is 4.73 eV, and without phonons nothing is absorbed between the two.", "The transition across r²SCAN's least direct gap, at Γ, is allowed: its Kane energy 2|p|²/m is 7.20 eV, as a mean over polarisations (6.7 across c and 8.3 along c). That is summed over the 3 transitions within about 0.03 eV of the lowest.", "The polarisations' onsets lie close together: their spread, from where one reaches 1 per μm to where all do, is 0.01 eV.", "Up to 12 eV, the mean ε₂, smoothed, has peaks of 3.1 at 9.4 eV and 4.0 at 11.5 eV.", "The onsets share the error of HSE06's gap. In our tests on crystals other than halides to which it gave 4 to 6 eV, HSE06 missed 14 measured band gaps by 0.4 eV on average, nearly always too narrow, and 28 edges of absorption by as much, either way."]}, "run_times": {"this_property": ["HSE06 single point (28 atoms, 32 k-points): 27 s on 16 vCPUs (AMD EPYC).", "r²SCAN single point with independent-particle optics, 2 runs (28 atoms, 64 k-points): 40 s (1 k-point for the optics, 44 empty bands) and 12 min (70 empty bands) on 4 vCPUs (AMD EPYC).", "Together these used 58 vCPU-minutes."]}}